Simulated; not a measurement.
{"material": "PtIn2", "structure_type": "space group Fm-3m", "space_group": "Fm-3m (225)", "method": "Plane-wave PAW DFT, on a perfect, fully ordered crystal. r²SCAN, PBEsol and RPBE each relaxed it at 0 K within its space group, and searched its primitive cell for a lower electronic or magnetic state. Each keeps its own lattice. The main method is r²SCAN, whose lattice and moments any further method takes, with no such search. Spin–orbit coupling is left out unless it's named. The linearised Boltzmann equation was solved with harmonic phonons and their couplings from density-functional perturbation theory. It leaves out thermal expansion, anharmonicity, defects, and scattering by other electrons or by spins. A mean resistivity is that of the mean conductivity. A mean free path is the Fermi surface's ρλ over the resistivity, unless it's weighted by the current.", "lab_check": "This method missed its lab check. At room temperature the main method differed from the measured phonon-limited resistivities of 10 compounds by a factor of 1.6 on average (7 too low). Studies of one compound can differ by 70%. It differed from 16 less certain values, most of which include defects' resistance, by a factor of 1.9 on average (15 too low).", "conventional_cell_by_method": {"r²SCAN": {"a_A": 6.4052}, "PBEsol": {"a_A": 6.3726}, "RPBE": {"a_A": 6.5376}}, "primitive_cell_in_r²SCAN": {"vectors_A": [[0.0, 3.2026, 3.2026], [3.2026, 0.0, 3.2026], [3.2026, 3.2026, 0.0]], "fractional_sites": [["Pt", 0.0, 0.0, 0.0], ["In", 0.25, 0.25, 0.25], ["In", 0.75, 0.75, 0.75]]}, "by_method": {"r²SCAN": {"resistivity_uohm_cm": {"295 K": 5.66, "373 K": 7.21, "673 K": 13.1}, "at_295_K": {"mean_free_path_nm": 16.8, "current_weighted_mean_free_path_nm": 17.8}, "on_the_0_K_Fermi_surface": {"electron_phonon_coupling": 0.336, "transport_coupling": 0.309, "log_mean_phonon_meV": 10.3, "squared_plasma_energy_eV2": 63.4}}, "PBEsol": {"resistivity_uohm_cm": {"295 K": 5.57, "373 K": 7.1, "673 K": 12.9}, "at_295_K": {"mean_free_path_nm": 16.9, "current_weighted_mean_free_path_nm": 17.8}, "on_the_0_K_Fermi_surface": {"electron_phonon_coupling": 0.32, "transport_coupling": 0.295, "log_mean_phonon_meV": 10.2, "squared_plasma_energy_eV2": 61.4}}, "RPBE": {"resistivity_uohm_cm": {"295 K": 6.98, "373 K": 8.89, "673 K": 16.2}, "at_295_K": {"mean_free_path_nm": 14.2, "current_weighted_mean_free_path_nm": 15.0}, "on_the_0_K_Fermi_surface": {"electron_phonon_coupling": 0.359, "transport_coupling": 0.331, "log_mean_phonon_meV": 9.59, "squared_plasma_energy_eV2": 55.2}}, "r²SCAN with spin–orbit coupling": {"resistivity_uohm_cm": {"295 K": 6.28, "373 K": 8.0, "673 K": 14.6}, "at_295_K": {"mean_free_path_nm": 15.6, "current_weighted_mean_free_path_nm": 16.3}, "on_the_0_K_Fermi_surface": {"electron_phonon_coupling": 0.341, "transport_coupling": 0.316, "log_mean_phonon_meV": 10.4, "squared_plasma_energy_eV2": 58.4}}}, "mean_resistivity_at_295_K": {"range_across_methods_as_percent_of_their_mean": 23.0, "over_copper's_in_the_same_functional": {"r²SCAN": 3.41, "PBEsol": 3.44, "RPBE": 3.74, "r²SCAN with spin–orbit coupling": 3.79}}, "convergence_in_r²SCAN_at_295_K": {"meshes": {"electrons": [16, 16, 16], "phonons": [4, 4, 4], "scattering": [16, 16, 16]}, "compared_with": {"electrons": [24, 24, 24], "phonons": [6, 6, 6], "scattering": [24, 24, 24]}, "largest_change_of_the_resistivity_along_an_axis_percent": -0.1}, "run_times": ["r²SCAN relaxation of the crystal, with a search for lower electronic states, in the DFT code (3 atoms): 24 s on 32 vCPUs (AMD EPYC).", "PBEsol relaxation of the crystal, with a search for lower electronic states, in the DFT code (3 atoms): 31 s on 32 vCPUs (Intel Xeon).", "RPBE relaxation of the crystal, with a search for lower electronic states, in the DFT code (3 atoms): 63 s on 32 vCPUs (Intel Xeon).", "r²SCAN phonons and phonon-limited resistivity, in the DFT code, 2 runs (3 atoms): 391 to 453 s each on 32 vCPUs (AMD EPYC, AMD EPYC 9755).", "PBEsol phonons and phonon-limited resistivity, in the DFT code, 2 runs (3 atoms): 125 to 674 s each on 32 vCPUs (AMD EPYC, Intel Xeon).", "RPBE phonons and phonon-limited resistivity, in the DFT code, 2 runs (3 atoms): 214 to 284 s each on 32 vCPUs (Intel Xeon).", "r²SCAN with spin–orbit coupling phonons and phonon-limited resistivity, in the DFT code, 2 runs (3 atoms): 2,065 to 2,113 s each on 32 vCPUs (AMD EPYC 9755, Intel Xeon).", "r²SCAN phonons and phonon-limited resistivity, in the DFT code (3 atoms): 125 s on one H100."]}